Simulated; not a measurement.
{"property": "capture of carriers at a defect's level", "host": "wurtzite GaN", "formula": "GaN", "space_group": "P6_3mc", "defect": "Cd on a site of Ga next to S on a site of N", "symbol": "Cd_Ga–S_N", "level": "(+1/0)", "series": ["Capture at the levels of Cd_Ga–S_N in wurtzite GaN", "Capture at the (+1/0) level of Cd_Ga in wurtzite GaN, alone and with a neighbouring defect", "Capture at the (+1/0) level of S_N in wurtzite GaN, alone and with a neighbouring defect"], "method": "Every value is calculated by DFT, and not measured, in our plane-wave PAW DFT code. Each is under its method's name: the screened hybrid HSE06; DD-r²SCAN, which is r²SCAN with a share of 1/ε∞ = 0.184 of unscreened exact exchange; the middle-range hybrid HISS; or plain r²SCAN, whose gap is too narrow. The cell has 156 sites, on r²SCAN's lattice, with one mean-value k-point and smooth cutoffs centred on 480 eV (HSE06 and HISS) and 510 eV (DD-r²SCAN and r²SCAN). Each charge's start came from a search of many sites, shapes and spins in r²SCAN and HSE06, on an earlier build. HSE06 relaxed those starts. To find two states that a downhill path joins, one charge's structure is then given the other charge and relaxed. Each method relaxed both states at those spins, and followed each along the line through the minima, with closed shells kept unpolarised. Lower electronic states were searched for at both minima's structures, and not at the other points. The points take a looser SCF tolerance than the default, which moved a test's energy by under 0.2 meV. Where the carrier leaves its orbital on the defect, the difference of the two curves is extended as a straight line. Levels have Kumagai and Oba's correction (Phys. Rev. B 89, 195205), and count from that method's own band edges. The ions beyond the cell are added, as a second vibration that a point charge displaces, to the relaxation energies, Huang–Rhys factors, light, barriers and cross-sections. Cross-sections follow Alkauskas, Yan and Van de Walle (Phys. Rev. B 90, 075202), on each method's anharmonic curves. All take HSE06's electron–phonon coupling with the bands within 26 meV of the edge, uncorrected for the cell's charge, and a point charge's Sommerfeld factor at HSE06's harmonic mean mass. That analysis is by our own code. There is no spin–orbit coupling, dispersion term, vibrational entropy or narrowing of the gap by vibrations.", "lab_check": {"result": "This kind missed most of the marks that were set before it was compared with measurements. Only its levels passed. The figures are HSE06's, mostly for Si, Ge and GaN, and no gate oxide or silicon nitride was checked.", "levels": "Passed in HSE06 and DD-r²SCAN, and missed in the other two. 55 of 57 were found, and missed by 0.13 eV on average (10% of the gap), and by up to 0.67. DD-r²SCAN's missed by 0.13, HISS's by 0.18 and r²SCAN's by 0.28. Differences within a host missed by 0.14 eV, which is 90% of their mean size, though those over 0.2 eV had the right sign in 93% of pairs. The only three in oxides (Ga₂O₃ and ZnO) were all about 0.4 eV too shallow (34 to 71% of their depth). HSE06's gaps of GaN and AlN are 8% too narrow, and the other hybrids' 5 to 16% too wide. Oxides' gaps may be further off.", "relaxation_energies": "Missed. 20 were too large by 0.17 eV on average (53% of the measured mean), as an offset and not a factor, and the other hybrids' were larger still. In GaN about 0.07 eV of that comes from how the measured ones are defined. Changes within a host were good to 28%, and those over 0.1 eV had the right sign in 96% of pairs. Ten phonon energies were 37% too low, largely as they leave out the ions beyond the cell.", "light": "Missed. All 16 energies were too low, by 0.45 eV on average (17%; DD-r²SCAN's missed by 12% and HISS's by 11%) and by up to 1.3 in ZnO, though changes over 0.2 eV within a host all had the right sign. Ten widths in GaN were within 11% on average, but their order was unreliable.", "cross_sections": "Missed badly. 30 of 44 got a value. The 16 that release under three times their relaxation energy were off by a median factor of 10, and by up to 10⁵. The other 14 were off by a median factor of about 6,000, and by up to 10¹⁰ or more, nearly all too low, as were all 7 at attractive centres.", "barriers": "Missed. The cross-sections' own had a value for only 11, which missed by 0.02 eV on average, or as much as their size. Of the 16 classical barriers on the curves, 8 were under 0.1 eV, and the rest were 0.12 to 2.3 eV. So a high barrier or a small cross-section here doesn't show that the real capture is slow."}, "known_error": "A random sample, of 69 levels of 25 defects, was repeated in HSE06 in a cell about twice as large, at one k-point. In gaps over 2 eV the levels moved by 0.3% of the gap on average, the relaxation energies by 1.5% of their mean and the barriers by 5% of theirs. In narrower gaps those were 1.3%, 7% and 27%, the last mostly in a few cases. Cross-sections typically moved under twofold, but at worst by over 10⁵ (in Ge). By the later, fuller set of those repeats, about one in nine distances between the minima, and one in seven Huang–Rhys factors, moved by 10% or more. Searching 26 crossings in all coordinates changed their barriers by about 20% of their mean, and lowered 5 by over 0.1 eV. In a small cell, VASP's HSE06 repeated 172 sums of the two relaxation energies to 0.3% of their mean in the wider gaps, and to 0.5% in the narrower. In one more it ended in another electronic state, and was 55% higher. A barrier that rests on an extended curve is rough. Searching 61 defects again, with three times the random moves, found a lower state at 7 of their 183 stable charges (4%).", "definitions": "Q is the mass-weighted distance along the straight line from the higher charge's minimum (x = 0) to the lower's (x = 1). A charge's relaxation energy is its energy at the other's structure above its own minimum. Its phonon energy is from the cell's curvature along Q about that minimum, and its Huang–Rhys factor counts the phonons in its relaxation. A barrier on the curves is the least classical energy at which the two states meet, with the carrier at its band's edge. Tunnelling or a crossing off the line can make a real activation energy far lower, and a repulsive centre's field adds to it. Marcus's is (released − λ)²/4λ, for the mean relaxation energy λ, where the two are within twofold. A capture is inverted if it releases more than the final charge's relaxation energy. Light's energies are vertical ones, between the level and that band's edge. They're given where they lie in the gap and both charges keep the carrier on the defect, and don't show that it glows. A width is at half height, for a Gaussian. It takes one vibration along the line for all those in the cell, and so is narrower than they would give wherever soft and stiff ones both take part. A cross-section is for direct capture by many phonons alone, into one final structure, and is the coefficient over √(3kT/m), with the density-of-states mass. It leaves out capture through excited or hydrogen-like states, other vibrations, Auger capture and light, so a real one can be far larger. The carrier is taken to be in its band, though many oxides trap holes by themselves. A host's atom between the sites, with an empty site beside it, has sometimes just swung aside by about 1 Å, with its bonds whole. A small v is a vacancy.", "notes_with_values_in_HSE06_unless_they_name_another_method": ["Some of these results are doubtful; see the notes after them."], "band_gap_eV": {"HSE06": 3.21, "DD-r²SCAN": 3.69, "HISS": 4.06, "r²SCAN": 2.36}, "level_above_valence_band_eV": {"HSE06": 0.05, "DD-r²SCAN": 0.3, "HISS": 0.31, "r²SCAN": -0.11}, "distance_between_the_minima_u½Å": {"HSE06": 1.34, "DD-r²SCAN": 1.52, "HISS": 1.82, "r²SCAN": 0.55}, "longest_move_of_an_atom_Å": {"HSE06": 0.07, "DD-r²SCAN": 0.08, "HISS": 0.1, "r²SCAN": 0.03}, "part_of_each_relaxation_energy_from_ions_beyond_the_cell_eV": 0.14, "states": [{"charge": 1, "net_spin_μB": 1, "structure_in_HSE06": "One S lies on a 4-fold site of N, with 3 Ga at 2.22 to 2.24 Å and 1 Cd at 2.40 Å. One Cd lies 0.36 Å from a 4-fold site of Ga, with 3 N at 2.10 to 2.21 Å and 1 S at 2.40 Å. Those two atoms are 2.40 Å apart.", "relaxation_is_a_rough_one_from_an_extended_curve_in": "HSE06 and DD-r²SCAN", "relaxation_energy_eV": {"HSE06": 0.31, "DD-r²SCAN": 0.33, "HISS": 0.49, "r²SCAN": 0.17}, "phonon_energy_meV": {"HSE06": 27, "DD-r²SCAN": 29, "HISS": 30, "r²SCAN": 26}, "Huang_Rhys_factor": {"HSE06": 7.8, "DD-r²SCAN": 8.3, "HISS": 13.0, "r²SCAN": 2.5}}, {"charge": 0, "net_spin_μB": 0, "structure_in_HSE06": "One S lies on a 4-fold site of N, with 3 Ga at 2.22 to 2.24 Å and 1 Cd at 2.41 Å. One Cd lies 0.36 Å from a 4-fold site of Ga, with 3 N at 2.13 to 2.14 Å and 1 S at 2.41 Å. Those two atoms are 2.41 Å apart.", "relaxation_energy_eV": {"HSE06": 0.4, "DD-r²SCAN": 0.48, "HISS": 0.64, "r²SCAN": 0.18}, "phonon_energy_meV": {"HSE06": 36, "DD-r²SCAN": 36, "HISS": 37, "r²SCAN": 33}, "Huang_Rhys_factor": {"HSE06": 8.9, "DD-r²SCAN": 11.0, "HISS": 15.0, "r²SCAN": 2.8}}], "electron_capture": {"reaction": "Cd_Ga–S_N(+1) + e⁻ → Cd_Ga–S_N(0)", "centre": "attractive", "energy_released_eV": {"HSE06": 3.16, "DD-r²SCAN": 3.4, "HISS": 3.75, "r²SCAN": 2.48}, "barrier_rests_on_an_extended_curve_in": "r²SCAN", "barrier_on_the_curves_eV": {"HSE06": "over 2.5", "DD-r²SCAN": "over 2.5", "HISS": "over 2.5", "r²SCAN": "over 2.5"}, "Marcus's_barrier_eV": {"HSE06": "over 2.5", "DD-r²SCAN": "over 2.5", "HISS": "over 2.5", "r²SCAN": "over 2.5"}, "emitted_light_eV": {"HSE06": 2.76, "DD-r²SCAN": 2.91, "HISS": 3.11, "r²SCAN": 2.29}, "its_width_at_0_K_eV": {"HSE06": 0.37, "DD-r²SCAN": 0.39, "HISS": 0.42, "r²SCAN": 0.29}, "doubts_on_the_cross_section": "In HSE06 the capture releases over three times its relaxation energy, where one vibration gives far too little, and other routes usually take over. The coupling along the line is very weak, as it is where symmetry forbids it, so other vibrations, or a band just past the edge, may carry the capture. An attractive centre often captures much faster through its hydrogen-like states.", "direct_multiphonon_cross_section_at_300_K_cm²": {"HSE06": "under 1e-24", "DD-r²SCAN": "under 1e-24", "HISS": "under 1e-24", "r²SCAN": "under 1e-24"}, "in_HSE06": {"coupling_eV_per_u½Å": 0.001, "coupling_taken_at": "Cd_Ga–S_N(+1)", "Sommerfeld_factor_at_300_K": 7.4}}, "hole_capture": {"reaction": "Cd_Ga–S_N(0) + h⁺ → Cd_Ga–S_N(+1)", "centre": "neutral", "energy_released_eV": {"HSE06": 0.05, "DD-r²SCAN": 0.3, "HISS": 0.31, "r²SCAN": -0.11}, "barrier_rests_on_an_extended_curve_in": "HSE06 and DD-r²SCAN", "barrier_on_the_curves_eV": {"HSE06": 0.06, "DD-r²SCAN": 0.0, "HISS": 0.02, "r²SCAN": 0.12}, "Marcus's_barrier_eV": {"HSE06": 0.06, "DD-r²SCAN": 0.01, "HISS": 0.03, "r²SCAN": 0.12}, "absorbed_light_that_frees_the_carrier_eV": {"HSE06": 0.46, "DD-r²SCAN": 0.78, "HISS": 0.95, "r²SCAN": 0.07}, "doubts_on_the_cross_section": "A value over 3.2e-14 cm² passes what s-wave scattering allows at 300 K, so it only shows that the capture is very fast.", "direct_multiphonon_cross_section_at_300_K_cm²": {"HSE06": 1.1e-14, "DD-r²SCAN": 1.4e-13, "HISS": 8.2e-14, "r²SCAN": 1.2e-16}, "its_range_among_the_hybrids_in_decades": 1.1, "in_HSE06": {"coupling_eV_per_u½Å": 0.12, "coupling_taken_at": "Cd_Ga–S_N(+1)", "Sommerfeld_factor_at_300_K": 1.0, "coefficient_at_300_K_cm³_per_s": 1.1e-07, "cross_section_cm²": {"150 K": 1.1e-14, "450 K": 1.1e-14}, "its_activation_energy_near_300_K_eV": 0.0}}, "agreement_between_methods": {"the_level_lies": {"in the gap's lower half": "HSE06, DD-r²SCAN and HISS", "outside the gap": "r²SCAN"}, "the_lower_barrier_on_the_curves_is": {"the hole's": "HSE06, DD-r²SCAN, HISS and r²SCAN"}, "the_electron's_capture_is": {"inverted": "HSE06, DD-r²SCAN, HISS and r²SCAN"}, "the_hole's_capture_is": {"not inverted": "HSE06, DD-r²SCAN, HISS and r²SCAN"}, "range_of_λ_among_the_hybrids_as_percent_of_its_mean": 46}, "atoms_in_HSE06": {"orbital_that_takes_the_carrier": "By Löwdin's projections at x = 0.5 and one k-point, which can make like atoms differ, it has 37% on N3 (mostly p), 6% on N1 (mostly p), 6% on N2 (mostly p) and 5% on N4 (mostly p), and 13% on the half of the atoms that is furthest from the defect.", "bonds_and_near_distances_that_change_most_Å_from_+1_to_0": ["N3–Cd1 2.214 → 2.135", "Ga6–N3 1.955 → 1.901", "N3–Ga4 1.952 → 1.901", "Ga5–N3 1.942 → 1.893", "N2–Cd1 2.102 → 2.139", "N1–Cd1 2.102 → 2.137"], "columns": "atom | place at x = 0, in Å from the defect's middle | move to x = 1, in Å | moments at x = 0 and 1, in μB | Bader charges likewise", "nearest_atoms": ["S1 | 0.95 -0.59 -0.43 | 0.03 0.01 0.01 | 0.02 0.00 | -1.03 -1.05", "Cd1 | -0.95 0.59 0.43 | -0.04 -0.05 -0.03 | 0.07 0.00 | 0.99 0.97", "N1 | -0.72 2.48 -0.47 | 0.02 0.01 0.02 | 0.06 0.00 | -1.61 -1.65", "N2 | -0.72 0.37 2.50 | 0.01 0.01 0.00 | 0.05 0.00 | -1.62 -1.65", "N3 | -2.53 -0.67 -0.47 | 0.01 0.01 0.01 | 0.47 0.00 | -1.37 -1.64", "Ga1 | 0.90 -2.67 0.38 | -0.01 0.01 -0.01 | 0.00 0.00 | 1.63 1.62", "Ga2 | 2.72 0.52 0.38 | 0.01 0.01 0.00 | 0.00 0.00 | 1.63 1.62", "Ga3 | 0.90 -0.54 -2.67 | -0.01 0.01 0.02 | 0.00 0.00 | 1.64 1.64", "Ga4 | -3.97 0.41 0.29 | 0.02 -0.05 -0.03 | 0.01 0.00 | 1.68 1.69", "Ga5 | -2.30 -2.44 0.30 | -0.02 0.04 -0.03 | 0.01 0.00 | 1.70 1.70", "Ga6 | -2.31 -0.54 -2.40 | -0.02 -0.01 0.06 | 0.01 0.00 | 1.70 1.70", "N4 | -5.51 -0.55 -0.38 | -0.04 0.00 0.00 | 0.06 0.00 | -1.66 -1.69"]}, "curves_in_HSE06": {"columns": "x | Q in u½Å | the cell's energy in eV above its own minimum, of Cd_Ga–S_N(+1) | of Cd_Ga–S_N(0). Brackets mark a point that the curve leaves out, as one charge's electrons are changing their state there or before it, and a dash one that wasn't obtained.", "points": ["-3.81 | -5.11 | 2.590 | 5.186", "-2.79 | -3.74 | 1.395 | 3.353", "-1.85 | -2.48 | 0.606 | 1.963", "-0.97 | -1.30 | 0.162 | 0.972", "0.00 | 0.00 | 0.000 | 0.261", "0.25 | 0.34 | 0.010 | 0.148", "0.50 | 0.67 | 0.036 | 0.067", "0.75 | 1.01 | (0.076) | 0.017", "1.00 | 1.34 | (0.123) | 0.000", "1.72 | 2.31 | (0.329) | 0.147", "2.45 | 3.29 | – | 0.612", "3.17 | 4.25 | – | 1.413", "3.91 | 5.24 | – | 2.616"]}, "host_crystal": {"primitive_cell_Å": ["3.1839 0.0000 0.0000", "-1.5920 2.7574 0.0000", "0.0000 0.0000 5.1846"], "supercell_matrix": [[3, -1, 1], [-2, -3, 2], [1, -2, -2]], "nearest_image_Å": 12.6, "means_over_directions_in_r²SCAN": {"optical_permittivity": 5.43, "static_permittivity": 9.95, "mean_longitudinal_optical_phonon_meV": 91}, "masses_of_one_band_and_valley_in_HSE06": {"electron": {"density_of_states": 0.2, "harmonic_mean": 0.2}, "hole": {"density_of_states": 1.4, "harmonic_mean": 0.51}}}, "notes_on_the_results": {"notes_with_values_in_HSE06_unless_they_name_another_method": ["In r²SCAN the level lies outside the gap, so one of the two charges would give up its carrier to a band.", "In r²SCAN the carrier's orbital reaches across much of the cell, so its values may depend on the cell's size."]}, "run_times": ["HSE06 relaxation and search for lower electronic states in our DFT code, 3 runs (156 atoms): 21 to 27 s each on one H100.", "HSE06 in our DFT code: both charges' relaxations, the points of both curves, and the searches for lower electronic states (156 atoms): 172 s on one H100.", "HSE06 relaxation of the perfect supercell, and band edges in the primitive cell, in our DFT code (156 atoms): 19 s on one H200.", "HSE06 electron–phonon couplings with the band edges in our DFT code (156 atoms): 124 s on one H100.", "DD-r²SCAN in our DFT code: both charges' relaxations, the points of both curves, and the searches for lower electronic states (156 atoms): 209 s on one H100.", "DD-r²SCAN relaxation of the perfect supercell, and band edges in the primitive cell, in our DFT code (156 atoms): 17 s on one H200.", "HISS in our DFT code: both charges' relaxations, the points of both curves, and the searches for lower electronic states (156 atoms): 218 s on one H100.", "HISS relaxation of the perfect supercell, and band edges in the primitive cell, in our DFT code (156 atoms): 28 s on one H200.", "r²SCAN in our DFT code: both charges' relaxations, the points of both curves, and the searches for lower electronic states (156 atoms): 697 s on 32 vCPUs (AMD EPYC 9755).", "r²SCAN relaxation of the perfect supercell, and band edges in the primitive cell, in our DFT code (156 atoms): 12 s on one H200."]}